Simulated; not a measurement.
{"formula": "Li8N2Te", "space_group": "I4_1md", "property": "point defect", "of": {"defect": "Sb on Te's site"}, "method": {"name": "r²SCAN supercell at one k-point, searched from several starting structures in PBEsol, corrected for its size, and set against HSE06's band edges", "program": "VASP 6.6.1, with our DFT code for the band edges and the permittivity, and pydefect 0.10.1 for the correction", "known_error": "Twenty-four acceptors' levels were 0.26 eV from measured ones on average, and mostly too deep; formation energies were 0.5 eV off for Schottky and Frenkel pairs, nearly all in halides, and a like calculation of neutral oxygen vacancies was 0.8 eV off."}, "notes": ["Charges from +1 to −1 were calculated, in a supercell of 88 atoms whose images lie 10.1 Å apart. There, at one mean-value k-point, away from Γ, VASP relaxed eight defect structures with PBEsol, and then, with r²SCAN, the best at each charge that the defect held. A relaxation stops, often at its first step in the second functional, once it is predicted to gain under 4 meV more in the first or 8 meV in the second, and that gain is counted. One that runs out of steps may have up to 50 meV left. The size correction (after Kumagai and Oba) uses a static permittivity of 14.9 to 15.2 by axis.", "Only the nearest neighbours are listed, so longer bonds may be left out.", "The remaining notes are on the crystal's structure and ground state.", "The gap in r²SCAN is typically 20 to 30% too narrow, by our tests."], "caution": "Some of these results are doubtful; see the notes after them.", "structure": {"cell": {"a": 7.167, "c": 10.191}, "sites": [["Li", "4a", 0, 0, 0], ["Li", "4a", 0, 0, 0.4178], ["Li", "8b", 0, 0.1542, 0.1845], ["Li", "16c", 0.1861, 0.2456, 0.5476], ["N", "8b", 0, 0.269, 0.3759], ["Te", "4a", 0, 0, 0.7296]], "relaxed_in": "r²SCAN", "starting_structure": "a calculated one from the Materials Project"}, "values": {"stable_charges": null, "transition_levels": null, "formation_energy_with_fermi_level_at_valence_band_top_eV": null, "formation_energy_with_fermi_level_in_mid_gap_eV": null}, "ground_state": {"method": "r²SCAN", "program": "our DFT code", "energy_above_hull_meV_per_atom": 0, "magnetic_order": "none"}, "notes_on_the_results": {"notes": ["The band edges are HSE06's, by our DFT code, 3.4 eV apart. Aligned by the mean electrostatic potential, HSE06's valence-band top lies 0.53 eV below r²SCAN's, and its conduction-band bottom 0.10 eV below r²SCAN's, whose gap is 2.96 eV with the supercell's settings. These values leave out spin–orbit coupling, which narrows the ground state's gap by 0.04 eV. Unless it is said below, a deep level stays put while those edges move, so its depth changes by that edge's shift.", "The defect's levels aren't settled, since at a charge of +1 the whole cell rearranged. Started from the same rearrangement, the perfect supercell gains nothing that matters in PBEsol, so the rearrangement is the defect's own, and reaches too far for this cell.", "The study goes on without counting those runs of the defect, so none of the numbers below is settled. That leaves no calculated state at a charge of +1, though one there may be stable. It may lie far lower, so any formation energy below may be far too high, and any charge beyond those that were calculated is a guess. As the Fermi level rises through the gap, the defect's charge goes from 0 to −1. (0/−1) lies 0.51 eV above the valence-band top and 2.88 eV below the conduction-band bottom: its hole traps itself on and around one N (one with 9 Li neighbours). That comes from the closed shell's own orbital, counted from the band edge, which avoids the self-interaction that spreads such a carrier. This level moves with that edge, so HSE06's shift is no part of its depth. In our tests a carrier that spreads this far over its neighbours came out 0.2 to 0.3 eV too deep in a cell of the usual size.", "At a charge of −1, it has 12 Li at 2.72 to 3.18 Å, where Te had 12 Li at 2.76 to 3.24 Å. At a charge of 0 the defect has the trapped hole. 34% of its orbital is on one N, with 20% on another N nearby. The first N's 9 bonds to Li, of 1.97 to 2.20 Å, change by between −0.01 and +0.11 Å.", "Formation energy, not settled: −0.13 eV with the Fermi level in mid-gap (1.06 eV at the valence-band top and −1.82 eV at the conduction-band bottom), under the conditions of growth that favour the defect most, with chemical potentials, counted from the elements at 0 K, of −2.22 eV for Sb and −3.36 eV for Te, in equilibrium with N₂ gas at 1000 K and 1 bar, solid Li₃N from the Materials Project and solid Li₃Sb from the Materials Project. Where the energy is below zero, the defect would form until it had moved the Fermi level.", "At a charge of 0 the defect can capture an electron from the conduction-band bottom, which frees 2.88 eV. Its luminescence isn't settled, since its levels aren't, so these numbers are only for information. The atoms then move, by 1.5 amu^½ Å in mass-weighted distance, and give 0.39 eV to phonons, so the emission peaks at 2.49 eV. Of that relaxation, 0.19 eV is the correction for the cell's size, mostly for the ions' polarisation beyond it. The motion and its forces are only those within the cell. By the forces that set off that motion, the phonons' mean energy is 66 meV, and so the Huang–Rhys factor is 5.9. That makes the band 0.37 eV wide at half its height in the cold, and 0.41 eV at 300 K. The two states' parabolas cross 4.0 eV up, which is the classical barrier to capture without light. Any error in HSE06's gap passes into these energies.", "At a charge of +1 at least one starting structure didn't settle, or rearranged the whole cell, and is left out.", "These further numbers aren't settled. A state at a charge of +1 isn't counted, since the whole cell rearranged. If it is counted, then by r²SCAN's own states, at +1 and −1, without the trapped one, the uncounted state at a charge of +1 misses being stable by 0.36 eV."]}, "run_times": {"this_property": ["Our DFT code, r²SCAN single point (22 atoms, 75 k-points): 12 s on 4 vCPUs (AMD EPYC).", "Our DFT code, HSE06 single point with band energies (22 atoms, 75 k-points, bands at 4 k-points): 1.8 min on 16 vCPUs (AMD EPYC).", "Our DFT code, r²SCAN single point with band energies (22 atoms, 75 k-points, bands at 4 k-points): 11 s on 4 vCPUs (AMD EPYC).", "Our DFT code, r²SCAN DFPT Γ-point phonons, permittivity and Born charges with their ground state (22 atoms, 75 k-points, further k-points of its own for the field's response): 39 s on 16 vCPUs (AMD EPYC).", "pydefect, finite-size charge corrections, 15 runs: 2 to 4 s each on 4 vCPUs (AMD EPYC), summing to 41 s.", "Its runs, timed or not, include those on the perfect crystal, and any on an element, but not those behind its hull of competing phases."]}}